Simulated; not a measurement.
{"formula": "RhPd4Pt5", "space_group": "P4/mmm", "property": "magnetic moments under pressure", "method": {"name": "r²SCAN, from cells of slightly less and more volume with the shape and atoms relaxed, at 0 K", "program": "dft", "known_error": "In our tests of r²SCAN on three strongly magnetic metals, the net moment's fall with pressure was within 12% of the measured one in two of them, but three times too small in YFe₂, and in 29 crystals whose d ln m/d ln V was 1 or more, another meta-GGA found no magnetic order in half, and typically differed by a factor of two in the rest."}, "notes": ["The values leave out spin–orbit coupling.", "The remaining notes are on the crystal's structure and ground state.", "The magnetic orders were compared without spin–orbit coupling, which is strong on Rh, and can change which is lowest.", "r²SCAN can give a metal moments that are too large, or that the real one lacks, and can choose the wrong order."], "structure": {"cell": {"a": 2.759, "c": 19.704}, "sites": [["Rh", "1a", 0, 0, 0], ["Pd", "2g", 0, 0, 0.1986], ["Pd", "2g", 0, 0, 0.3998], ["Pt", "1d", 0.5, 0.5, 0.5], ["Pt", "2h", 0.5, 0.5, 0.097], ["Pt", "2h", 0.5, 0.5, 0.2996]], "relaxed_in": "r²SCAN", "starting_structure": "a calculated one from the Alexandria database"}, "values": {"log_moment_slope_with_log_volume": 6.29, "hydrostatic_bulk_modulus_GPa": 224}, "ground_state": {"method": "r²SCAN", "program": "dft", "energy_above_hull_meV_per_atom": 2, "magnetic_order": "ferromagnetic"}, "notes_on_the_results": {"notes": ["With 2% less and more volume (steps of 0.02 in ln V), and the shape and atoms relaxed, in the same magnetic order, the pressure changes by +4.75 and −4.23 GPa, which is a bulk modulus of 224 GPa. Each 1% of volume changes a by 0.30% and c by 0.40%.", "The integral of the spin density's size, which is 0.40 μB per atom, changes by −12.63% when squeezed and by +12.51% when stretched, so d ln m/d ln V is 6.29. The net moment changes by −0.457 and +0.452 μB per formula unit."]}, "run_times": {"this_property": ["r²SCAN relaxation in a fixed cell, 5 runs (10 atoms, 676 k-points, spin-polarised): from 16 s (3 steps) to 54 s (2 steps) on 16 vCPUs, summing to 3.3 min."]}}